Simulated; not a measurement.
{"formula": "Ba3YFe2O9", "space_group": "P-3m1", "property": "electric field gradients and quadrupole couplings", "method": {"name": "r²SCAN+U (U = 2.5 eV on Fe)", "program": "dft", "known_error": "In our tests on 74 crystals, none a known magnet or with a U, 83 quadrupole couplings lay typically 10% from the measured ones, but small ones can be far off, and in four salts with nearly degenerate d orbitals Fe's Mössbauer splittings were mostly 1.6 to 3 times too large."}, "notes": ["The gradients are for atoms at rest. Vzz is the tensor's principal value of largest size. A coupling is the size of eQVzz/h, for the isotope's tabulated quadrupole moment Q (Stone, IAEA, INDC(NDS)-0833, 2021). A site's number counts its element's sites in the structure's order.", "The gradients are those of the magnetic state, whose order, uneven filling of the orbitals or slight distortion can give a site a gradient or an asymmetry that the structure's symmetry forbids. Where it makes a site's atoms differ, the largest is given. An NQR line leaves out the hyperfine field of that order, which would split it.", "The remaining notes are on the crystal's structure and ground state.", "r²SCAN+U can choose the wrong magnetic order, or give one to a crystal that really has none."], "caution": "Some of these results are doubtful; see the notes after them.", "values": {"sites": {"Ba1": {"Vzz_1e21_V_per_m2": 3.26, "asymmetry": 0.0, "isotope": "137Ba", "quadrupole_coupling_size_MHz": 18.6, "highest_NQR_line_MHz": 9.29}, "Ba2": {"Vzz_1e21_V_per_m2": -0.51, "asymmetry": 0.0, "isotope": "137Ba", "quadrupole_coupling_size_MHz": 2.93, "highest_NQR_line_MHz": 1.46}, "Y": {"Vzz_1e21_V_per_m2": -1.65, "asymmetry": 0.0}, "Fe": {"Vzz_1e21_V_per_m2": 0.8, "asymmetry": 0.0}, "O1": {"Vzz_1e21_V_per_m2": 15.2, "asymmetry": 0.04, "Vzz_axis": "towards a neighbouring Fe", "isotope": "17O", "quadrupole_coupling_size_MHz": 9.43, "highest_NQR_line_MHz": 2.83}, "O2": {"Vzz_1e21_V_per_m2": 9.48, "asymmetry": 0.01, "Vzz_axis": "towards a neighbouring Fe", "isotope": "17O", "quadrupole_coupling_size_MHz": 5.87, "highest_NQR_line_MHz": 1.76}}}, "structure": {"cell": {"a": 5.745, "c": 7.072}, "sites": [["Ba", "1a", 0, 0, 0], ["Ba", "2d", "1/3", "2/3", 0.3193], ["Y", "1b", 0, 0, 0.5], ["Fe", "2d", "1/3", "2/3", 0.836], ["O", "3e", 0.5, 0, 0], ["O", "6i", 0.1782, 0.8218, 0.6855]], "relaxed_in": "r²SCAN+U (U = 2.5 eV on Fe)", "starting_structure": "a calculated one from the Alexandria database"}, "ground_state": {"method": "r²SCAN+U", "program": "dft", "energy_above_hull_meV_per_atom": 50, "magnetic_order": "ferromagnetic"}, "notes_on_the_results": {"notes": ["By Löwdin's projections, O1's p orbital along the axis of Vzz holds 1.44 electrons, and the two across it 1.76 each on average; O2's p orbital along the axis of Vzz holds 1.49 electrons, and the two across it 1.72 each on average. These counts move charge from anions to cations, so they compare only between sites with like neighbours, and to about 0.03 electron. In our tests such counts followed large changes of a gradient, but not always those of about 10%.", "At Ba1, Ba2, Y and Fe, a coarser mesh of k-points may change the gradient by up to a quarter, or by 0.04 × 10²¹ V/m² where it is small.", "The remaining notes are on the crystal's structure and ground state.", "Another structure of this formula, one built by analogy with a form of Ba₃YRu₂O₉, in space group Cmc2_1, lies 48 meV per atom below the crystal.", "The Fe ions lie on a symmetry axis and, by a rough count from the net moment, may have their d level partly filled, and no run started from a Jahn–Teller distortion that alternates from ion to ion. So r²SCAN+U could have missed a gap that needs such a distortion, or an order of the orbitals or charges.", "The electrons with a U may settle in several states, and this is the lowest that a search found in this cell.", "The crystal comes out as a metal with its U, which suits insulators: a U favours moments, and an order of charges or orbitals that would open a gap can be missed."]}, "run_times": {"this_property": ["r²SCAN+U single point with electric field gradients, 2 runs (15 atoms, spin-polarised): 30 s (972 k-points) and 34 s (525 k-points) on 16 vCPUs.", "r²SCAN+U single point (15 atoms, 576 k-points, spin-polarised): 39 s on 16 vCPUs (AMD EPYC).", "Together these used 27 vCPU-minutes."]}}